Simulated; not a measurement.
{"title": "W dissolved in Ti₂N", "series": ["Guests in Ti₂N, between the sites", "Guests in Ti₂N, on the Ti site", "W in conducting nitrides, between the sites", "W in conducting nitrides, on a metal's site"], "method": "Plane-wave PAW DFT in our DFT code, in a neutral periodic cell of the ideal crystal, of fixed size, at 0 K, with no zero-point energy or spin–orbit coupling. The learned potential PET-MAD-S 1.6 proposed starting structures, and gives none of the values. r²SCAN relaxed them with quicker settings: a 2×2×2 k-mesh, a smearing of 0.2 eV, coarser grids, larger cores for a host's late metals, and plane waves that fade out around 390 eV. r²SCAN's energies are single points at those structures, on a 6×6×6 mesh (interpolated from a coarser one) with that cutoff at 510 eV and a search for lower electronic and magnetic states, and are extrapolated from a smearing of 0.1 eV to none. PBEsol, RPBE and optB86b-vdW gave single points on the coarse mesh, with spin only where r²SCAN has moments and with those structures stretched to each one's own lattice, and take r²SCAN's correction for the mesh.", "definitions": "A solution energy is that of putting one guest atom in the crystal, and is positive where that costs energy. The guest comes from body-centred cubic W. A removed host atom goes to a reservoir at either of two limits. Each is where the host meets that pure element (hexagonal close-packed Ti; N₂ gas) or, if that comes first, where the other element's vacancies cost nothing. Each method has its own limits, which are named as in r²SCAN. These are outer bounds, which ignore antisites, the host's other compounds and any that the guest would form. A relaxation volume is by how much the defect would swell the crystal at a fixed shape (which the bulk modulus also assumes), from the cell's pressure. The strain energy is roughly what that swelling would take off the solution energy, and hasn't been taken off. A route's highest saddle includes the making of any vacancy, and so is its activation energy in equilibrium, along its easiest direction. Routes and sites that aren't listed aren't compared, and may be lower.", "known_errors": "These solution energies haven't been checked against measurements. Interstitials' barriers in compounds haven't been checked against measurements. In compounds, activation energies were on average 51% off the measured ones, and 9 of 10 were too high. That misses our mark for the values. In tests, a final mesh 1.6 times as dense moved 9 solution energies by 0.03 eV on average (0.9% of their size, and 0.06 eV at most). Cells of twice the size moved 15 solution energies by 0.05 eV on average (1.4% of their size, and 0.19 eV at most). VASP in our DFT code's place moved 9 solution energies by 0.01 eV on average (0.3% of their size, and 0.03 eV at most).", "host": {"name": "Ti₂N", "structure": "anti-rutile", "space_group": "P4_2/mnm (136)", "r²SCAN lattice constants, Å": [4.935, 4.935, 3.023], "r²SCAN bulk modulus, GPa": 217, "supercell": "96 sites, at least 11.57 Å from their images", "formation energy, eV per atom": {"r²SCAN": -1.47, "PBEsol": -1.47, "RPBE": -1.18, "optB86b-vdW": -1.45}, "r²SCAN chemical potentials, in eV from the pure elements'": {"Ti-rich": {"Ti": 0.0, "N": -4.4}, "N-rich": {"Ti": -2.2, "N": 0.0}}}, "sites": {"on the Ti site": {"solution energy, eV": {"against pure Ti": {"r²SCAN": 1.62, "PBEsol": 1.45, "RPBE": 1.47, "optB86b-vdW": 1.46}, "Ti-rich": {"r²SCAN": 1.62, "PBEsol": 1.45, "RPBE": 1.47, "optB86b-vdW": 1.46}, "N-rich": {"r²SCAN": -0.58, "PBEsol": -0.76, "RPBE": -0.31, "optB86b-vdW": -0.72}}, "agreement": "r²SCAN, PBEsol, RPBE and optB86b-vdW put its value against pure Ti from 1.45 to 1.62 eV, a spread of 10% of r²SCAN's value.", "in r²SCAN": {"guest's nearest atoms' distances, Å": {"N": [2.06, 2.11, 2.11]}, "guest's moment, μB": 0.0, "relaxation volume, Å³": -0.7, "those distances in the perfect crystal, Å": {"N": [2.07, 2.07, 2.07]}, "guest's distance from the site, Å": 0.03, "largest move of a host atom, Å": 0.03, "strain energy of the fixed cell, eV": 0.0, "atoms around the guest (x y z from it, Å)": "N -1.46 -1.46 0.00; N 1.04 1.04 -1.51; N 1.04 1.04 1.51; Ti 2.03 2.03 0.00; Ti -2.43 -0.42 -1.52; Ti -2.43 -0.42 1.52; Ti -0.42 -2.43 -1.52; Ti -0.42 -2.43 1.52; Ti 2.47 -0.45 1.50; Ti -0.45 2.47 1.50; Ti 2.47 -0.45 -1.50; Ti -0.45 2.47 -1.50; Ti 0.02 0.02 3.02; Ti 0.02 0.02 -3.02"}}, "added, as an interstitial": {"solution energy, eV": {"r²SCAN": 6.5, "PBEsol": 6.04, "RPBE": 6.31, "optB86b-vdW": 5.91}, "agreement": "r²SCAN, PBEsol, RPBE and optB86b-vdW put it from 5.91 to 6.50 eV, a spread of 9% of r²SCAN's value.", "in r²SCAN": {"form": "The guest is on a site of Ti, 0.06 Å from its centre. An atom of Ti (3.0 Å from the guest) lies off the sites, 2.01 Å from an atom of Ti.", "guest's nearest atoms' distances, Å": {"N": [2.05, 2.1, 2.1]}, "guest's moment, μB": 0.0, "relaxation volume, Å³": 11.1, "atoms around the guest (x y z from it, Å)": "N -1.42 1.48 0.00; N 1.13 -1.03 -1.44; N 1.13 -1.03 1.44; Ti -2.41 0.44 1.52; Ti -2.41 0.44 -1.52; Ti -0.50 -2.41 1.51; Ti -0.50 -2.41 -1.51; Ti -0.37 2.45 -1.51; Ti -0.37 2.45 1.51; Ti 2.32 0.77 -1.62; Ti 2.33 0.77 1.62; Ti 2.82 -0.89 0.00; Ti 0.03 -0.01 3.02; Ti 0.03 -0.01 -3.02; Ti 1.73 -2.59 0.00", "strain energy of the fixed cell, eV": 0.07}}}, "compared": {"Ti-rich": {"lowest of these sites": {"r²SCAN": "Ti site", "PBEsol": "Ti site", "RPBE": "Ti site", "optB86b-vdW": "Ti site"}, "each route's highest saddle over the guest on its lowest site, eV": {"as an interstitial": {"r²SCAN": 5.59, "PBEsol": 5.47, "RPBE": 5.44, "optB86b-vdW": 5.2}, "by Ti vacancies": {"r²SCAN": 7.24, "PBEsol": 7.42, "RPBE": 6.64, "optB86b-vdW": 7.13}}, "lowest of these routes": {"r²SCAN": "as an interstitial", "PBEsol": "as an interstitial", "RPBE": "as an interstitial", "optB86b-vdW": "as an interstitial"}}, "N-rich": {"lowest of these sites": {"r²SCAN": "Ti site", "PBEsol": "Ti site", "RPBE": "Ti site", "optB86b-vdW": "Ti site"}, "each route's highest saddle over the guest on its lowest site, eV": {"as an interstitial": {"r²SCAN": 7.79, "PBEsol": 7.68, "RPBE": 7.21, "optB86b-vdW": 7.38}, "by Ti vacancies": {"r²SCAN": 5.04, "PBEsol": 5.21, "RPBE": 4.86, "optB86b-vdW": 4.96}}, "lowest of these routes": {"r²SCAN": "by Ti vacancies", "PBEsol": "by Ti vacancies", "RPBE": "by Ti vacancies", "optB86b-vdW": "by Ti vacancies"}}}, "run_times": ["r²SCAN relaxation of the perfect supercell, in our DFT code (96 atoms): 59 s on 16 vCPUs (AMD EPYC).", "r²SCAN single points at the full cutoff, on the fine mesh with a search for lower electronic states, and on the coarse mesh, in our DFT code, 10 runs (96 to 97 atoms): 671 to 1,168 s each on 16 vCPUs (AMD EPYC, Intel Xeon).", "single points in PBEsol, RPBE, optB86b-vdW, in our DFT code, 3 runs (96 to 97 atoms): 85 to 1,484 s each on 8 vCPUs (AMD EPYC).", "relaxations of a reference crystal or molecule in each functional, in our DFT code, 8 runs (1 to 6 atoms): 7 to 43 s each on 8 vCPUs (AMD EPYC).", "a search for single sites' forms with the learned potential PET-MAD-S 1.6, which only proposes structures (96 atoms): 70 s on 4 vCPUs (Intel Xeon).", "r²SCAN relaxations of one site, in our DFT code (96 atoms): 201 s on 8 vCPUs (AMD EPYC).", "a search for forms and paths with the learned potential PET-MAD-S 1.6, which only proposes structures (97 atoms): 2,105 s on 8 vCPUs (AMD EPYC).", "a stretch of the search for the lowest path, which is many r²SCAN relaxations and elastic bands, in our DFT code, 6 runs (97 atoms): 1,522 to 3,475 s each on 16 vCPUs (AMD EPYC).", "single points in HSE06, in our DFT code (97 atoms): 39 s on one H200."]}